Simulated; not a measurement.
{"formula": "AgNbO3", "space_group": "Pbcm", "property": "the band gap in the modified Becke–Johnson potential, a semilocal stand-in for a hybrid", "method": {"name": "the mBJ potential, starting from the crystal as relaxed in r²SCAN", "program": "VASP 6.6.1", "run_in": "mBJ", "in_general": "Tran and Blaha's potential (2009) is made for gaps. It is self-consistent on the ground state's structure and magnetic order, without spin–orbit coupling. In our tests against measured gaps, it erred by 0.2 eV without bias for 29 common s–p semiconductors, where r²SCAN was 0.55 too low. mBJ averaged 0.7 too low for wide-gap insulators, 0.4 for empty d shells and 1.3 for copper(I). Open d shells can be far off. VASP gives the potential and its levels, and our own scripts find the band edges.", "caveats": ["The authors of mBJ fitted its two parameters to the measured band gaps of 23 solids, and this crystal may have been among them."]}, "structure": {"cell": {"a": 5.575, "b": 5.639, "c": 15.579}, "sites": [["Ag", "4c", 0.2414, 0.25, 0], ["Ag", "4d", 0.2377, 0.2201, 0.25], ["Nb", "8e", 0.2565, 0.7182, 0.125], ["O", "4c", 0.8088, 0.25, 0], ["O", "4d", 0.3052, 0.7714, 0.25], ["O", "8e", 0.0415, 0.034, 0.6398], ["O", "8e", 0.461, 0.0413, 0.1102]], "relaxed_in": "r²SCAN", "starting_structure": "a measured one from the Crystallography Open Database"}, "values": {"band_gap_in_mBJ_in_eV": 1.87, "excess_of_the_least_direct_gap_over_the_band_gap_in_mBJ_in_eV": 0}, "notes_on_the_results": {"notes": ["Band gap in mBJ, by VASP, on the structure that r²SCAN gave: 1.87 eV, direct, at a point near k = (0.5, 0.47, 0). Here k is in the reciprocal axes of the conventional cell.", "The potential's strength c, which follows from the cell's mean of |∇ρ|/ρ, is 1.41. Becke and Johnson's own potential has c = 1.", "Band gap in r²SCAN itself, by our DFT code in the ground state: 2.09 eV, indirect, from a point near k = (0.45, 0.15, 0) to a point near k = (0.5, 0.48, 0)."]}, "run_times": {"this_calculation": ["VASP, mBJ ground state and band-edge search (40 atoms, 18 k-points): 35 min on 16 vCPUs (AMD EPYC)."]}}